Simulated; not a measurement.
{"formula": "NiRhIn2", "space_group": "P4/mmm", "property": "orbital make-up of the electronic states", "method": {"name": "r²SCAN, with Löwdin's projections of the states", "program": "our DFT code", "known_error": "In our tests on 61 crystals, our DFT code and VASP agreed within 0.05 eV on a centre and 1 point on a share nine times in ten, but another choice of orbitals often changes a share by 10 to 60% of itself, and typically moves a centre by 0.1 eV, or by 0.3 for an early metal's d and 0.7 for a metal's p."}, "notes": ["Our DFT code projects the states on free atoms' orbitals, made orthogonal by Löwdin's method, and our own script averages over energy, so counts and shares are approximate.", "A shell's centre is the mean energy of the middle 80% of its filled states, over all its element's atoms, and its marks are the means around their 10% and 90% points. Its count includes its share of the bonds, so a formally empty shell has one too.", "Energies are from the Fermi level, and states are counted down to −12 eV, or −17 for In 5s and In 5p. A shell may have gaps between its marks, so its centre is a mean and needn't be a level. Weight in a distant band can pull a mark far out, and the centre too.", "Densities of states are of both spins, and are converged to about 5%, except beside narrow peaks and in dips. Those at the Fermi level are averaged over about 0.1 eV, so beside a steep edge they take in its tail.", "The rest of the states lies in shells that aren't named, such as most elements' outer s, or in no orbital, as between the atoms. Most metals' empty p shells aren't projected on, so their neighbours' counts and shares take in part of that weight.", "These states are calculated without spin–orbit coupling, which would split In 5p."], "structure": {"cell": {"a": 3.159, "c": 6.342}, "sites": [["Ni", "1a", 0, 0, 0], ["Rh", "1b", 0, 0, 0.5], ["In", "2h", 0.5, 0.5, 0.2413]], "relaxed_in": "r²SCAN", "starting_structure": "a calculated one from the Alexandria database"}, "values": {"filled_shells": {"Ni 3d": {"electrons_per_atom": 9.0, "centre_eV": -1.76, "lower_mark_eV": -3.0, "upper_mark_eV": -0.9}, "Rh 4d": {"electrons_per_atom": 8.5, "centre_eV": -2.46, "lower_mark_eV": -4.5, "upper_mark_eV": -1.1}, "In 5s": {"electrons_per_atom": 1.0, "centre_eV": -6.85, "lower_mark_eV": -9.5, "upper_mark_eV": -3.9}, "In 5p": {"electrons_per_atom": 2.2, "centre_eV": -4.17, "lower_mark_eV": -8.1, "upper_mark_eV": -1.3}}, "states_at_the_fermi_level_per_eV_per_atom": 0.5, "mean_states_per_eV_per_atom_in_ranges_from_the_fermi_level": {"−1.5 to 0 eV": 0.97, "−0.3 to 0 eV": 0.61, "0 to 0.3 eV": 0.45, "0 to 1.5 eV": 0.36}, "shares_at_the_fermi_level_percent": {"Rh 4d": 37, "Ni 3d": 30, "In 5p": 23, "In 5s": 4, "the rest": 6}, "states_at_the_fermi_level_per_eV_per_atom_of_its_element": {"Ni 3d": 0.59, "Rh 4d": 0.73, "In 5s": 0.04, "In 5p": 0.23}}, "ground_state": {"method": "r²SCAN", "program": "our DFT code", "energy_above_hull_meV_per_atom": 71, "magnetic_order": "none"}, "notes_on_the_results": {"notes": ["Within 1.5 eV of the Fermi level the density of states, per eV and atom and averaged over about 0.1 eV, is highest (3.49) at −1.45 eV. It stays above half of that from −2.23 to −1.27 eV, which reaches beyond those 1.5 eV. Within 1.5 eV of the Fermi level it is lowest (0.22) at the upper end of that range."]}, "run_times": {"this_property": ["Our DFT code, r²SCAN single point with density of states (4 atoms, 726 k-points, 4,851-point k-mesh for the density of states): 23 s on 4 vCPUs (AMD EPYC)."]}}